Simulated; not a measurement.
{"formula": "TlNpH2Br8", "space_group": "P-1", "property": "Bader charges", "method": {"name": "r²SCAN+rVV10, with Bader's analysis of the density", "program": "our DFT code", "known_error": "In our tests on over 100 crystals, our DFT code's and VASP's mean charges of an element differed by 0.01 e in the median, and by about 0.3 e at most, in perchlorates, where our DFT code's match a calculation with all the electrons."}, "notes": ["Sites are numbered by element in the order of the structure's list, and are given only where an element's atoms differ by 0.05 e or more.", "A Bader charge is not an oxidation state: in a salt it's usually smaller, and in an alloy it also counts how the atoms share the space.", "Our own script averages the atoms' charges, and gives any maximum of the density on a bond between two like atoms of a non-metal or metalloid to those atoms.", "The values leave out spin–orbit coupling.", "The remaining notes are on the crystal's structure and ground state.", "A partly filled 5f shell has several states in r²SCAN, and a calculation can end in one that is up to 0.1 eV per atom above the lowest, with another gap and another ranking of the magnetic orders.", "The ground state's moments on neptunium are the spins alone, without the orbital moments that spin–orbit coupling brings. The real moments on neptunium, and their order, may be quite different, or they may vanish.", "r²SCAN puts the filled 5f levels of neptunium too high and the empty ones too low, so the real gap may be much wider than r²SCAN's, as it was by 1.5 to 2 eV in our tests of three dioxides.", "With spin–orbit coupling a gap in r²SCAN+rVV10 is usually too narrow, so it needn't be nearer the real one than the gap without.", "r²SCAN+rVV10 can choose the wrong magnetic order, or give one to a crystal that really has none."], "caution": "The crystal's structure or ground state is in some doubt; see the notes after the results.", "structure": {"cell": {"a": 6.671, "b": 7.2, "c": 9.08, "alpha": 106.38, "beta": 86.58, "gamma": 115.2}, "sites": [["Tl", "1a", 0, 0, 0], ["Np", "1b", 0, 0, 0.5], ["H", "2i", 0.4523, 0.5558, 0.7783], ["Br", "2i", 0.0985, 0.7769, 0.2382], ["Br", "2i", 0.0244, 0.74, 0.6527], ["Br", "2i", 0.433, 0.2583, 0.5706], ["Br", "2i", 0.4513, 0.7138, 0.9184]], "relaxed_in": "r²SCAN+rVV10", "starting_structure": "a calculated one from the Alexandria database"}, "values": {"mean_charges_e": {"Tl": 0.72, "Np": 2.13, "H": 0.2, "Br": -0.41}, "charges_of_unlike_sites_e": {"Br1": -0.49, "Br2": -0.47, "Br3": -0.46, "Br4": -0.21}, "mean_basin_volumes_Å3": {"Tl": 33.1, "Np": 18.4, "H": 5.5, "Br": 38.7}}, "ground_state": {"method": "r²SCAN+rVV10", "program": "our DFT code", "energy_above_hull_meV_per_atom": 45, "magnetic_order": "antiferromagnetic"}, "notes_on_the_results": {"notes": ["The remaining notes are on the crystal's structure and ground state.", "The crystal's relaxation moved far from the starting structure."]}, "run_times": {"this_property": ["Our DFT code, r²SCAN+rVV10 single point with Bader charges (24 atoms, 60 k-points, spin-polarised): 2.6 min on 16 vCPUs (Intel Xeon)."]}}